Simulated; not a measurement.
{"formula": "MgZnTe2", "space_group": "Pmn2_1", "property": "Bader charges", "method": {"name": "r²SCAN+rVV10, with Bader's analysis of the density", "program": "our DFT code", "known_error": "In our tests on over 100 crystals, our DFT code's and VASP's mean charges of an element differed by 0.01 e in the median, and by about 0.3 e at most, in perchlorates, where our DFT code's match a calculation with all the electrons."}, "notes": ["Sites are numbered by element in the order of the structure's list, and are given only where an element's atoms differ by 0.05 e or more.", "A Bader charge is not an oxidation state: in a salt it's usually smaller, and in an alloy it also counts how the atoms share the space.", "Our own script averages the atoms' charges, and gives any maximum of the density on a bond between two like atoms of a non-metal or metalloid to those atoms.", "The values leave out spin–orbit coupling.", "The remaining notes are on the crystal's structure and ground state.", "The gap in r²SCAN+rVV10 is typically 20 to 30% too narrow, by our tests.", "With spin–orbit coupling a gap in r²SCAN+rVV10 is usually too narrow, so it needn't be nearer the real one than the gap without."], "values": {"mean_charges_e": {"Mg": 1.6, "Zn": 0.62, "Te": -1.11}, "charges_of_unlike_sites_e": {"Te1": -0.86, "Te2": -1.36}, "mean_basin_volumes_Å3": {"Mg": 7.5, "Zn": 17.1, "Te": 49.0}}, "structure": {"cell": {"a": 4.408, "b": 8.892, "c": 6.26}, "sites": [["Mg", "2a", 0, 0.1315, 0], ["Zn", "2a", 0, 0.6169, 0.0024], ["Te", "2a", 0, 0.3843, 0.2641], ["Te", "2a", 0, 0.8656, 0.2341]], "relaxed_in": "r²SCAN+rVV10", "starting_structure": "a calculated one from the Alexandria database"}, "ground_state": {"method": "r²SCAN+rVV10", "program": "our DFT code", "energy_above_hull_meV_per_atom": 15, "magnetic_order": "none"}, "run_times": {"this_property": ["Our DFT code, r²SCAN+rVV10 single point with Bader charges (8 atoms, 144 k-points): 29 s on 4 vCPUs (AMD EPYC)."]}}